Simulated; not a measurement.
{"formula": "K5AuO2", "space_group": "Cmcm", "property": "orbital make-up of the electronic states", "method": {"name": "r²SCAN+rVV10, with Löwdin's projections of the states", "program": "our DFT code", "known_error": "In our tests on 61 crystals, our DFT code and VASP agreed within 0.05 eV on a centre and 1 point on a share nine times in ten, but another choice of orbitals often changes a share by 10 to 60% of itself, and typically moves a centre by 0.1 eV, or by 0.3 for an early metal's d and 0.7 for a metal's p."}, "notes": ["Our DFT code projects the states on free atoms' orbitals, made orthogonal by Löwdin's method, and our own script averages over energy, so counts and shares are approximate.", "A shell's centre is the mean energy of the middle 80% of its filled states, over all its element's atoms, and its marks are the means around their 10% and 90% points. Its count includes its share of the bonds, so a formally empty shell has one too.", "What a shell has below the lowest energy that is counted, as in the 2s bands of N, O and F, is left out, so its count can be short.", "Energies are from the valence-band top, and states are counted down to −12 eV, or −17 for K 3p. A shell may have gaps between its marks, so its centre is a mean and needn't be a level. Weight in a distant band can pull a mark far out, and the centre too.", "The shares of the highest filled and the lowest empty state are means over any states that are degenerate with them. Those within 0.3 eV can differ, since a flatter band nearby can outweigh that state.", "These states are calculated without spin–orbit coupling, which would split Au 5d."], "caution": "Some of these results are doubtful; see the notes after them.", "values": {"filled_shells": {"K 3p": {"electrons_per_atom": 6.0, "centre_eV": -13.49, "lower_mark_eV": -13.9, "upper_mark_eV": -13.0}, "Au 5d": {"electrons_per_atom": 9.9, "centre_eV": -3.26, "lower_mark_eV": -3.3, "upper_mark_eV": -3.2}, "O 2p": {"electrons_per_atom": 5.3, "centre_eV": -0.28, "lower_mark_eV": -0.6, "upper_mark_eV": 0.0}}, "shares_within_0.3_eV_of_the_valence_band_top_percent": {"O 2p": 92, "the rest": 8}, "shares_within_0.3_eV_of_the_conduction_band_bottom_percent": {"O 2p": 13, "the rest": 87}, "shares_of_the_highest_filled_state_percent": {"O 2p": 94, "the rest": 6}, "shares_of_the_lowest_empty_state_percent": {"O 2p": 17, "the rest": 83}}, "structure": {"cell": {"a": 5.336, "b": 12.463, "c": 13.362}, "sites": [["K", "4c", 0, 0.1952, 0.25], ["K", "8f", 0, 0.0493, 0.6098], ["K", "8f", 0, 0.331, 0.5312], ["Au", "4c", 0, 0.4765, 0.25], ["O", "8f", 0, 0.1456, 0.0598]], "relaxed_in": "r²SCAN+rVV10", "starting_structure": "a calculated one from the Alexandria database"}, "ground_state": {"method": "r²SCAN+rVV10", "program": "our DFT code", "energy_above_hull_meV_per_atom": 85, "magnetic_order": "none"}, "notes_on_the_results": {"notes": ["The highest energy at which K 3p holds most of the states is −12.77 eV, and the next band begins 9.40 eV above that.", "The rest of the states lies in shells that aren't named, such as most elements' outer s, or in no orbital, as between the atoms. At the conduction-band bottom it is so large that the named shells are a poor description. Most metals' empty p shells aren't projected on, so their neighbours' counts and shares take in part of that weight.", "The remaining notes are on the crystal's structure and ground state.", "In our tests on compounds of Rh, Ir, Pd, Pt or Au with oxygen or a halogen, so narrow a gap in r²SCAN+rVV10 was typically 45 to 65% narrower than HSE06's, which may itself be too wide."]}, "run_times": {"this_property": ["Our DFT code, r²SCAN+rVV10 single point with density of states (16 atoms, 75 k-points, 720-point k-mesh for the density of states): 63 s on 16 vCPUs (Intel Xeon)."]}}